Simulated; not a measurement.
{"formula": "K3Mo2Br9", "space_group": "P6_3/m", "property": "magnetocrystalline anisotropy and orbital moments", "method": {"name": "r²SCAN with spin–orbit coupling, in the projected form, by second variation, without the spins' canting", "program": "dft", "known_error": "On insulators with first-row d³ or high-spin d⁵ ions in our tests, it missed the measured anisotropy by up to 0.35 meV per magnetic atom. On eight of those in the DFT code, second variation missed by up to 0.13 meV, which was half of that crystal's measured value, and gave the wrong sign for one with a tiny anisotropy. r²SCAN has no unique form for spins that can tilt. On 60 random magnets with small cells, in the DFT code but with older PAW data and coarser k-meshes, the spin–orbit part in its multicollinear form, which we trust less, differed from the projected form's by a median of 21%, and had the other sign for 6."}, "notes": ["Spin–orbit coupling is added to the collinear state by second variation. In r²SCAN the spin moments within atomic spheres are Mo ±2.09 μB. This calculation leaves out the U, so its moments and gap differ from the ground state's. Without spin–orbit coupling, and on a rough k-mesh, the gap is about 2.4 eV.", "With 4d and 5d ions we have set three insulators against measurements, whose sizes are uncertain by a factor of two or three. For SrRu₂O₆ and NaOsO₃ r²SCAN gave the measured easy axis, but a smaller size, by up to about five times, or fifteen with canting left out. For (NH₄)₂ReF₆, with rubidium standing in for its ammonium, it gave about twice the size that a powder's susceptibility suggests, and the other sign.", "The anisotropy is for 0 K, and includes the dipolar energy. We haven't tested the orbital moments against measurements.", "An element's sites are numbered as they come in the structure.", "The remaining notes are on the crystal's structure and ground state.", "r²SCAN+U+rVV10 can choose the wrong magnetic order, or give one to a crystal that really has none."], "caution": "The crystal's structure or ground state is in some doubt; see the notes after the results.", "values": {"anisotropy_constant_MJ_per_m3": 0.0037, "anisotropy_energy_meV_per_magnetic_atom": 0.005, "easy_axis": "[1 0.36 0]", "hard_axis": "c", "direction_is_clear_of_the_known_error": false, "orbital_moments_μB": {"spins along [1 0.36 0]": {"Mo": -0.012, "Br2": 0.003}, "spins along [0.18 1 0]": {"Mo": -0.012, "Br2": 0.003}}}, "structure": {"cell": {"a": 7.373, "c": 18.609}, "sites": [["K", "2a", 0, 0, 0.25], ["K", "4f", "1/3", "2/3", 0.0567], ["Mo", "4f", "1/3", "2/3", 0.6623], ["Br", "6h", -0.0044, 0.4497, 0.25], ["Br", "12i", 0.1146, 0.3366, 0.5868]], "relaxed_in": "r²SCAN+U+rVV10 (U = 2.7 eV on Mo)", "starting_structure": "a measured one from the Crystallography Open Database"}, "ground_state": {"method": "r²SCAN+U+rVV10", "program": "dft", "energy_above_hull_meV_per_atom": 0, "magnetic_order": "antiferromagnetic"}, "notes_on_the_results": {"notes": ["In the calculated order, spins are opposed in all of the Mo–Mo pairs at 3.27 Å. The real crystal's pattern can be another.", "The easiest direction comes out as [1 0.36 0]. Spins along [0.18 1 0] cost 0.0050 meV per magnetic atom more, and along c, the hardest, 0.0123. The barrier between the first two is K = 0.0037 MJ/m³. K is less than semilocal functionals usually miss by in an insulator, so which direction is easier isn't settled. The order has less symmetry than the crystal, and this is for the domain whose spins are reversed by the shortest step along [110] and kept by that along a.", "In meV per magnetic atom, the energy along [0.18 1 0] less that along [1 0.36 0] is made of +0.0038 from spin–orbit coupling in second variation and +0.0012 from the dipolar fields between the atoms (without a sample's shape). Half the change in each element's spin–orbit energy is K +0.0000, Mo +0.0005, Br +0.0034. That splits what two elements cause together equally between them, and would add up to the first part if second order were exact.", "Orbital moments are means over a site's atoms, projected on orthogonalised (Löwdin) atomic orbitals, in second variation, and positive where parallel to the atom's spin.", "The dipolar part is summed over the spin density of the run without spin–orbit coupling. It leaves out each atom's field on itself, taking an atom to be all the points that lie nearest to it.", "In its projected form, r²SCAN sees the spin density only along the direction that is being tested, so a tilt of the spins away from that direction has no exchange field. Symmetry lets the spins cant when they lie along some of these directions. The projected form leaves out the energy of that canting, which can exceed the whole anisotropy, and reverse its sign. Second variation in the multicollinear form, which includes canting but can also give an ion a false anisotropy, above all one of spin ½, would make the whole energy along [0.18 1 0] less that along [1 0.36 0] +0.0060 meV per magnetic atom, in place of +0.0050.", "The finest k-mesh has 48 points, with a smearing of 0.05 eV. The directions are compared by their free energies at that smearing. The PAW data and the cutoff, of 495 eV, are the defaults of the DFT code.", "The remaining notes are on the crystal's structure and ground state.", "A U works against bonds between atoms of Mo or W, and favours moments in their place. In this crystal, atoms of Mo or W have moments, and their polyhedra share edges or faces. Not all such neighbours really bond. But if these do, their moments, their couplings and the gap may be false, and a form with shorter bonds may be more stable.", "The gap in r²SCAN+U+rVV10 may be too narrow, but a U on Mo or W can also open a gap in a crystal that is really a metal."]}, "run_times": {"this_property": ["r²SCAN single point (56 atoms, 6 k-points, spin-polarised): 26 s on 16 vCPUs (Intel Xeon).", "NumPy and SciPy, dipolar sum over the spin density: 51 s on 16 vCPUs (Intel Xeon).", "r²SCAN single point with force-theorem magnetic anisotropy, continued from the converged state, 3 runs (56 atoms, 6 k-points, spin-polarised): from 1.9 min to 7.2 min (48-point k-mesh for the non-self-consistent bands) on 16 vCPUs (Intel Xeon), summing to 14 min.", "Together these used 4.1 vCPU-hours."]}}